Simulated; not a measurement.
{"formula": "K2Be3SiAs4", "space_group": "C222", "property": "spin–orbit splittings at the band edges", "method": {"name": "r²SCAN with spin–orbit coupling", "program": "dft", "known_error": "In our tests on 11 semiconductors with no atom heavier than tellurium, r²SCAN's split-off energies were typically 5% under the measured ones (in Carrier and Wei, arXiv:cond-mat/0403409), while its gaps are usually too narrow, and its spin splittings have had only one test against measurement (Sakano et al., arXiv:1205.3005)."}, "notes": ["The bands, and so the gap, were made self-consistent with spin–orbit coupling, with no atom moved.", "The remaining notes are on the crystal's structure and ground state.", "The gap in r²SCAN is typically 20 to 30% too narrow, by our tests."], "structure": {"cell": {"a": 5.342, "b": 14.302, "c": 5.344}, "sites": [["K", "4k", 0.25, 0.25, 0.2538], ["Be", "2a", 0, 0, 0], ["Be", "2b", 0, 0.5, 0], ["Be", "2c", 0.5, 0, 0.5], ["Si", "2d", 0, 0, 0.5], ["As", "8l", 0.2484, 0.4027, 0.752]], "relaxed_in": "r²SCAN", "starting_structure": "a calculated one, made by putting other elements into a structure from the Materials Project or the Crystallography Open Database and relaxing it with the learned potential PET-OMat"}, "values": {"r²SCAN_gap_without_the_coupling_eV": 1.23, "r²SCAN_gap_with_the_coupling_eV": 1.13, "valence_top_at": "Γ", "conduction_bottom_at": "Γ", "valence_spin_splitting_meV": 0, "valence_spin_splitting_coefficient_α_eV_Å": "under 0.05", "conduction_spin_splitting_meV": 0, "conduction_spin_splitting_coefficient_α_eV_Å": 0.06}, "ground_state": {"method": "r²SCAN", "program": "dft", "energy_above_hull_meV_per_atom": 2, "magnetic_order": "none"}, "notes_on_the_results": {"notes": ["Without the coupling, neither edge is a threefold level that lies clear of the other bands, so no split-off energy is given.", "Spins at the valence edge: the band's two branches lie within 1 meV of each other. Near Γ they have no splitting that is linear in k, or one with a coefficient under 0.05 eV Å. The fit gives about 0.010, which is too small to be resolved here.", "Spins at the conduction edge: the band's two branches lie within 1 meV of each other. Near Γ they part by 2αk, with a linear coefficient α of 0.06 eV Å along [0 0 1], under 0.05 along [1 0 0], and next to nothing at right angles to both. The spins turn the opposite way to k as k goes round the point, in Dresselhaus's pattern. Their component along any one axis makes up at most 59% of their squared length, with each direction of k weighted by its splitting squared. Rashba's pattern makes up 0% of the spins' squared length, with the same weights."]}, "run_times": {"this_property": ["r²SCAN+SOC single point with band energies (10 atoms, 75 k-points, with a search for the band edges over many further k-points): 41 s on 16 vCPUs (Intel Xeon)."]}}